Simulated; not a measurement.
{"material": "P6₃/mmc C(0001) on Pm-3m SrTl(111)", "family": "joints between two conductors", "design": {"substrate": "SrTl", "film": "C P6_3/mmc", "fit": 1}, "method": "One abrupt interface between two stoichiometric slabs in vacuum, at 0 K, with the film strained to the substrate. Indices are on the axes of each space group's standard setting. Each crystal was relaxed beforehand in r²SCAN+rVV10 in VASP. The learned potential PET-MAD ranked its faces and endings, and with D3 chose the arrangement, and but for magnetic metals and some other magnets set the film's thinning and inner displacements and each slab's far face, which DFT holds as they are. r²SCAN+rVV10 in our DFT code (PAW, 480 eV, dipole correction) relaxed up to 6 Å on each side of the interface, and the same atoms of each slab alone, for up to three pairs of endings. The values are those of the pair with the highest work of separation less the cost of its two cuts, which is the potential's less what the bare slabs gain in DFT.", "check_against_measurements": {"summary": "The works were compared with published values for 30 pairs. The 6 pairs of solid elements, whose values rest on estimated surface energies, were 0.27 J/m² off (root mean square), but the 24 of a metal on a carbide, nitride or boride, mostly measured as liquid drops and then raised by 28% (the median by which the solid metals' calculated surface energies exceed their liquids' measured surface tensions), were 1.3 J/m² too high on average, and their differences hardly beat predicting none (1.15 against 1.26 J/m²). The work functions of 41 faces, nearly all of elements, were 0.31 eV off, and 0.11 eV too low on average. Works between other compounds, and the distance, are unchecked. About a fifth of the library was added after this comparison: most of its magnets, ordered alloys and semimetals, every crystal of over 24 atoms, and those with Pr, Nd or a noble gas.", "properties": {"work of separation": {"bar": "missed, with an error in a change of 1.18 J/m², against a bar of 0.45 and 1.44 for predicting no change", "least_change_taken_as_resolved": "1.45 J/m²"}, "contact potential": {"bar": "missed, with an error in a change of 0.41 eV, against a bar of 0.30 and 0.82 for predicting no change", "least_change_taken_as_resolved": "0.45 eV"}}}, "warnings": ["Nothing tests how far the two crystals would react in time, or whether this interface could be grown. Other faces, endings or oxygen contents can give very different values."], "caution": "Some of these results are doubtful; see the notes after them.", "substrate": {"formula": "SrTl", "space_group": "Pm-3m", "lattice_lengths_A": [4.033, 4.033, 4.033], "face": "(111)", "cells_in_the_ending": 1, "outer_planes_before_relaxing": "Sr, Tl at 1.2 Å, Sr at 2.3 Å", "on_the_relaxed_bare_face": "each element's outermost atom lies at a depth of 0.0 Å for Sr and 1.1 Å for Tl", "bare_work_function_eV": 2.48}, "film": {"formula": "C", "space_group": "P6_3/mmc", "lattice_lengths_A": [2.456, 2.456, 6.64], "face": "(0001)", "cells_in_the_ending": 1, "outer_planes_before_relaxing": "C₂, C₂ at 3.3 Å", "note": "The lattice lengths are the unstrained crystal's, and the bare levels the strained film's.", "bare_work_function_eV": 4.35}, "fit": "16 cells of C(0001) on 3 of SrTl(111), with [2-1-10] along [1-21], in 84.5 Å² and 158 atoms; the film is strained by +0.6% and +0.6% in the plane and +0.3% along its normal", "values": {"work_of_separation_J_per_m2": 0.6, "shortest_distance_across_A": 2.82, "contact_potential_eV": 1.87}, "standard_errors": {}, "definitions": {"work_of_separation_J_per_m2": "The energy to part the interface into two relaxed slabs, with the film still strained.", "shortest_distance_across_A": "The shortest distance between an atom of the substrate and one of the film.", "contact_potential_eV": "The film's work function less the substrate's, on the bare faces that join."}, "search": ["the learned potential PET-MAD, with D3's dispersion, relaxed 32 placings of 2 pairs of endings, and has a work of separation of 0.50 J/m² for this one", "SrTl ends, before relaxing and in one cell of its face, in Sr, Tl at 1.2 Å, Sr at 2.3 Å", "C ends, before relaxing and in one cell of its face, in C₂, C₂ at 3.3 Å"], "other_endings": ["in the same DFT with SrTl ending in Tl, Sr at 1.2 Å, Tl at 2.3 Å, which ranks 0.10 J/m² behind: contact potential +0.81 eV and work of separation 0.50 J/m², with a bare work function of 3.54 eV for SrTl and C–Sr nearest across (its joined cell's furthest atom, of Sr, moved 1.18 Å)"], "bonding": "shortest distance across 2.82 Å (C–Sr, the film's atom first); contacts within 1.17 times their covalent radii and 0.7 Å of both atoms' shortest: C–Sr 16.6 per nm² at 2.82–3.16 Å", "structure": {"cell_A": [[0.0, 9.879, 0.0], [-8.555, -4.939, 0.0], [0.0, 0.0, 38.4]], "symbols": "Tl Sr Tl Sr Tl Sr Tl Sr Tl Sr Tl Sr Tl Sr Tl Sr Tl Sr Tl Sr Tl Sr Tl Sr Tl Sr Tl Sr Tl Sr C C C C C C C C C C C C C C C C C C C C C C C C C C C C C C C C C C C C C C C C C C C C C C C C C C C C C C C C C C C C C C C C C C C C C C C C C C C C C C C C C C C C C C C C C C C C C C C C C C C C C C C C C C C C C C C C C C C C C C C C C C C C C C C C", "substrate_atoms": 30, "positions_from_the_learned_potential_A": [[-5.69, 0.01, 7.5], [-5.7, 3.3, 8.3], [-2.85, 1.65, 9.26], [-5.7, 0.0, 10.81], [-5.7, 3.3, 11.96], [-2.85, 1.65, 13.02], [-5.7, -0.01, 14.34], [-5.71, 3.29, 15.41], [-2.85, 1.64, 16.51], [-5.7, -0.01, 17.87], [-8.54, -4.93, 7.5], [-8.55, -1.64, 8.3], [-5.7, 6.59, 9.26], [-8.55, -4.94, 10.81], [-8.55, -1.64, 11.96], [-5.7, 6.58, 13.02], [-8.55, 4.93, 14.33], [-8.55, -1.66, 15.42], [-5.68, 6.58, 16.52], [-8.54, 4.93, 17.88], [-2.84, 4.95, 7.5], [-2.84, -1.64, 8.3], [-8.55, 1.65, 9.26], [-2.85, 4.94, 10.81], [-2.85, -1.64, 11.96], [-0.0, 6.58, 13.02], [-2.85, 4.94, 14.39], [-2.84, 8.23, 15.42], [-8.55, 1.62, 16.52], [-2.84, 4.93, 17.97], [-5.67, 4.88, 30.9], [-4.95, 6.12, 30.9], [-5.66, 4.9, 27.4], [-4.23, 4.9, 27.4], [-5.68, 4.92, 23.9], [-4.97, 6.16, 23.91], [-5.7, 4.93, 20.58], [-4.28, 4.93, 20.59], [-5.67, -2.52, 30.9], [-4.95, -1.29, 30.9], [-5.66, -2.51, 27.4], [-4.23, 7.37, 27.4], [-5.68, -2.49, 23.91], [-4.96, -1.25, 23.9], [-5.7, -2.48, 20.58], [-4.28, 7.4, 20.57], [-5.67, -0.05, 30.9], [-4.95, 1.18, 30.9], [-5.66, -0.04, 27.4], [-4.23, -0.04, 27.4], [-5.68, -0.02, 23.91], [-4.97, 1.22, 23.9], [-5.7, -0.01, 20.65], [-4.27, -0.01, 20.61], [-5.67, 2.42, 30.9], [-4.95, 3.65, 30.9], [-5.66, 2.43, 27.4], [-4.23, 2.43, 27.4], [-5.68, 2.45, 23.9], [-4.96, 3.69, 23.9], [-5.7, 2.46, 20.58], [-4.28, 2.46, 20.57], [-3.53, 6.12, 30.9], [-2.81, 7.35, 30.9], [-3.52, 6.14, 27.4], [-2.09, 6.14, 27.4], [-3.54, 6.16, 23.9], [-2.83, 7.39, 23.9], [-3.57, 6.17, 20.58], [-2.13, 6.17, 20.59], [-3.53, -1.29, 30.9], [-2.81, -0.05, 30.9], [-3.52, -1.27, 27.4], [-2.09, 8.61, 27.4], [-3.54, -1.25, 23.9], [-2.83, -0.02, 23.91], [-3.56, -1.25, 20.58], [-2.14, 8.63, 20.59], [-3.53, 1.18, 30.9], [-2.81, 2.42, 30.9], [-3.52, 1.2, 27.4], [-2.09, 1.2, 27.4], [-3.54, 1.22, 23.91], [-2.83, 2.45, 23.91], [-3.56, 1.23, 20.58], [-2.14, 1.23, 20.59], [-3.53, 3.65, 30.9], [-2.81, 4.88, 30.9], [-3.52, 3.67, 27.4], [-2.09, 3.67, 27.4], [-3.54, 3.69, 23.91], [-2.83, 4.92, 23.9], [-3.57, 3.69, 20.59], [-2.14, 3.69, 20.59], [-1.39, 7.35, 30.9], [-0.68, 8.59, 30.9], [-1.38, 7.37, 27.4], [-8.51, 2.43, 27.4], [-1.4, 7.39, 23.9], [-0.69, 8.63, 23.9], [-1.42, 7.4, 20.57], [-0.0, 7.4, 20.58], [-1.39, -0.05, 30.9], [-0.68, 1.18, 30.9], [-1.38, -0.04, 27.4], [-8.51, 4.9, 27.4], [-1.4, -0.02, 23.9], [-0.69, 1.22, 23.9], [-1.43, -0.01, 20.62], [-8.56, 4.93, 20.66], [-1.39, 2.42, 30.9], [-0.68, 3.65, 30.9], [-1.38, 2.43, 27.4], [-8.51, -2.51, 27.4], [-1.4, 2.45, 23.9], [-0.69, 3.69, 23.9], [-1.42, 2.46, 20.58], [-8.55, -2.47, 20.58], [-1.39, 4.88, 30.9], [-0.68, 6.12, 30.9], [-1.38, 4.9, 27.4], [-8.51, -0.04, 27.4], [-1.4, 4.92, 23.9], [-0.69, 6.16, 23.9], [-1.42, 4.93, 20.59], [-8.55, -0.01, 20.57], [-7.81, 3.65, 30.9], [-7.09, 4.88, 30.9], [-7.8, 3.67, 27.4], [-6.37, 3.67, 27.4], [-7.81, 3.69, 23.9], [-7.1, 4.92, 23.91], [-7.84, 3.69, 20.61], [-6.41, 3.69, 20.58], [-7.81, -3.76, 30.9], [-7.09, -2.52, 30.9], [-7.8, -3.74, 27.4], [-6.37, 6.14, 27.4], [-7.82, -3.72, 23.9], [-7.11, -2.49, 23.9], [-7.84, -3.71, 20.61], [-6.41, 6.16, 20.58], [-7.81, -1.29, 30.9], [-7.09, -0.05, 30.9], [-7.8, -1.27, 27.4], [-6.37, -1.27, 27.4], [-7.82, -1.25, 23.9], [-7.11, -0.02, 23.9], [-7.84, -1.24, 20.58], [-6.42, -1.25, 20.6], [-7.81, 1.18, 30.9], [-7.09, 2.42, 30.9], [-7.8, 1.2, 27.4], [-6.37, 1.2, 27.4], [-7.82, 1.22, 23.9], [-7.11, 2.45, 23.9], [-7.84, 1.23, 20.58], [-6.42, 1.23, 20.6]], "relaxed_positions_A": [[-5.69, 0.01, 7.5], [-5.7, 3.3, 8.3], [-2.85, 1.65, 9.26], [-5.7, 0.0, 10.81], [-5.7, 3.3, 11.96], [-2.86, 1.65, 13.02], [-5.69, -0.01, 14.32], [-5.69, 3.28, 15.4], [-2.86, 1.63, 16.55], [-5.71, -0.02, 17.81], [-8.54, -4.93, 7.5], [-8.55, -1.64, 8.3], [-5.7, 6.59, 9.26], [-8.55, -4.94, 10.81], [-8.55, -1.64, 11.96], [-5.71, 6.59, 13.02], [-8.55, 4.93, 14.32], [-8.55, -1.66, 15.4], [-5.72, 6.58, 16.55], [-8.56, 4.94, 17.81], [-2.84, 4.95, 7.5], [-2.84, -1.64, 8.3], [-8.55, 1.65, 9.26], [-2.85, 4.94, 10.81], [-2.85, -1.64, 11.96], [-0.01, 6.59, 13.02], [-2.84, 4.93, 14.32], [-2.84, 8.21, 15.4], [-8.56, 1.64, 16.55], [-2.86, 4.91, 17.86], [-5.7, 4.89, 30.77], [-4.99, 6.12, 30.77], [-5.69, 4.91, 27.27], [-4.27, 4.91, 27.27], [-5.64, 5.01, 23.93], [-4.93, 6.24, 23.93], [-5.73, 4.88, 20.58], [-4.31, 4.87, 20.57], [-5.7, -2.52, 30.77], [-4.99, -1.29, 30.77], [-5.69, -2.5, 27.27], [-4.27, 7.38, 27.27], [-5.64, -2.4, 23.93], [-4.93, -1.16, 23.93], [-5.72, -2.54, 20.58], [-4.3, 7.34, 20.58], [-5.7, -0.05, 30.77], [-4.99, 1.18, 30.77], [-5.69, -0.03, 27.27], [-4.27, -0.03, 27.27], [-5.64, 0.07, 23.93], [-4.93, 1.31, 23.93], [-5.73, -0.07, 20.63], [-4.3, -0.07, 20.61], [-5.7, 2.42, 30.77], [-4.99, 3.65, 30.77], [-5.69, 2.44, 27.27], [-4.27, 2.44, 27.27], [-5.64, 2.54, 23.93], [-4.93, 3.78, 23.93], [-5.73, 2.41, 20.58], [-4.3, 2.4, 20.58], [-3.56, 6.12, 30.77], [-2.85, 7.36, 30.77], [-3.56, 6.14, 27.27], [-2.13, 6.14, 27.27], [-3.5, 6.24, 23.93], [-2.79, 7.48, 23.93], [-3.59, 6.11, 20.57], [-2.16, 6.11, 20.57], [-3.56, -1.29, 30.77], [-2.85, -0.05, 30.77], [-3.56, -1.27, 27.27], [-2.13, 8.61, 27.27], [-3.5, -1.17, 23.93], [-2.79, 0.07, 23.93], [-3.59, -1.3, 20.58], [-2.17, 8.58, 20.58], [-3.56, 1.18, 30.77], [-2.85, 2.42, 30.77], [-3.56, 1.2, 27.27], [-2.13, 1.2, 27.27], [-3.5, 1.3, 23.93], [-2.79, 2.54, 23.93], [-3.59, 1.17, 20.58], [-2.17, 1.17, 20.58], [-3.56, 3.65, 30.77], [-2.85, 4.89, 30.77], [-3.56, 3.67, 27.27], [-2.13, 3.67, 27.27], [-3.5, 3.77, 23.93], [-2.79, 5.0, 23.92], [-3.59, 3.64, 20.57], [-2.16, 3.64, 20.57], [-1.42, 7.36, 30.77], [-0.71, 8.59, 30.77], [-1.42, 7.38, 27.27], [-8.55, 2.44, 27.27], [-1.36, 7.48, 23.93], [-0.65, 8.71, 23.93], [-1.45, 7.35, 20.58], [-0.02, 7.34, 20.59], [-1.42, -0.05, 30.77], [-0.71, 1.18, 30.77], [-1.42, -0.03, 27.27], [-8.55, 4.91, 27.27], [-1.36, 0.07, 23.93], [-0.65, 1.3, 23.93], [-1.45, -0.06, 20.61], [-8.58, 4.87, 20.62], [-1.42, 2.42, 30.77], [-0.71, 3.65, 30.77], [-1.42, 2.44, 27.27], [-8.55, -2.5, 27.27], [-1.36, 2.54, 23.92], [-0.65, 3.77, 23.93], [-1.45, 2.41, 20.58], [-8.58, -2.53, 20.58], [-1.42, 4.89, 30.77], [-0.71, 6.12, 30.77], [-1.42, 4.91, 27.27], [-8.55, -0.03, 27.27], [-1.36, 5.01, 23.93], [-0.65, 6.24, 23.93], [-1.44, 4.88, 20.57], [-8.58, -0.07, 20.58], [-7.84, 3.65, 30.77], [-7.13, 4.89, 30.77], [-7.83, 3.67, 27.27], [-6.41, 3.67, 27.27], [-7.78, 3.78, 23.93], [-7.07, 5.01, 23.93], [-7.86, 3.64, 20.6], [-6.44, 3.64, 20.58], [-7.84, -3.76, 30.77], [-7.13, -2.52, 30.77], [-7.83, -3.74, 27.27], [-6.41, 6.14, 27.27], [-7.78, -3.63, 23.93], [-7.07, -2.4, 23.93], [-7.87, -3.76, 20.6], [-6.44, 6.11, 20.58], [-7.84, -1.29, 30.77], [-7.13, -0.05, 30.77], [-7.83, -1.27, 27.27], [-6.41, -1.27, 27.27], [-7.78, -1.16, 23.93], [-7.07, 0.07, 23.93], [-7.87, -1.3, 20.58], [-6.44, -1.31, 20.6], [-7.84, 1.18, 30.77], [-7.13, 2.42, 30.77], [-7.83, 1.2, 27.27], [-6.41, 1.2, 27.27], [-7.78, 1.31, 23.93], [-7.07, 2.54, 23.93], [-7.87, 1.17, 20.58], [-6.44, 1.17, 20.6]], "largest_force_eV_per_A": 0.185}, "notes_on_the_results": {"warnings": ["C has few states at its Fermi level, which its faces, strain or doping can therefore move, and it's calculated without spin–orbit coupling."]}, "run_times": ["structure search with the learned potential PET-MAD and D3 (158 atoms): 828 s on 16 vCPUs (AMD EPYC).", "r²SCAN+rVV10 relaxation of a slab in our DFT code, 5 runs (30 to 158 atoms): 39 to 705 s each on 16 vCPUs (Intel Xeon).", "r²SCAN+rVV10 single point of a slab in our DFT code, 2 runs (158 atoms): 466 to 528 s each on 60 vCPUs (Intel Xeon).", "r²SCAN+rVV10 single point of a slab in our DFT code, 3 runs (30 to 128 atoms): 105 to 329 s each on 16 vCPUs (Intel Xeon)."]}